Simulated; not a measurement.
{"formula": "MnRh2Se4", "space_group": "Fd-3m", "property": "orbital make-up of the electronic states", "method": {"name": "r²SCAN, with Löwdin's projections of the states", "program": "our DFT code", "known_error": "In our tests on 61 crystals, our DFT code and VASP agreed within 0.05 eV on a centre and 1 point on a share nine times in ten, but another choice of orbitals often changes a share by 10 to 60% of itself, and typically moves a centre by 0.1 eV, or by 0.3 for an early metal's d and 0.7 for a metal's p."}, "notes": ["Our DFT code projects the states on free atoms' orbitals, made orthogonal by Löwdin's method, and our own script averages over energy, so counts and shares are approximate.", "A shell's centre is the mean energy of the middle 80% of its filled states, over all its element's atoms, and its marks are the means around their 10% and 90% points. Its count includes its share of the bonds, so a formally empty shell has one too.", "Energies are from the valence-band top, and states are counted down to −12 eV, or −17 for Se 4p. A shell may have gaps between its marks, so its centre is a mean and needn't be a level. Weight in a distant band can pull a mark far out, and the centre too.", "The shares of the highest filled and the lowest empty state are means over any states that are degenerate with them. Those within 0.3 eV can differ, since a flatter band nearby can outweigh that state.", "The rest of the states lies in shells that aren't named, such as most elements' outer s, or in no orbital, as between the atoms. Most metals' empty p shells aren't projected on, so their neighbours' counts and shares take in part of that weight.", "These states are calculated without spin–orbit coupling, which would split Se 4p.", "The remaining notes are on the crystal's structure and ground state.", "r²SCAN can choose the wrong magnetic order, or give one to a crystal that really has none."], "caution": "The crystal's structure or ground state is in some doubt; see the notes after the results.", "values": {"filled_shells": {"Mn 3d": {"electrons_per_atom": 5.3, "centre_eV": -3.02, "lower_mark_eV": -4.4, "upper_mark_eV": -1.3}, "Rh 4d": {"electrons_per_atom": 8.0, "centre_eV": -2.33, "lower_mark_eV": -4.7, "upper_mark_eV": -0.7}, "Se 4p": {"electrons_per_atom": 4.5, "centre_eV": -3.35, "lower_mark_eV": -5.4, "upper_mark_eV": -0.7}}, "shares_within_0.3_eV_of_the_valence_band_top_percent": {"Se 4p": 52, "Rh 4d": 35, "Mn 3d": 10, "the rest": 3}, "shares_within_0.3_eV_of_the_conduction_band_bottom_percent": {"Rh 4d": 43, "Se 4p": 29, "Mn 3d": 10, "the rest": 17}, "shares_of_the_highest_filled_state_percent": {"Se 4p": 48, "Rh 4d": 45, "Mn 3d": 5, "the rest": 2}, "shares_of_the_lowest_empty_state_percent": {"Rh 4d": 48, "Se 4p": 20, "Mn 3d": 8, "the rest": 23}}, "structure": {"origin_choice": 2, "cell": {"a": 10.517}, "sites": [["Mn", "8a", 0.125, 0.125, 0.125], ["Rh", "16d", 0.5, 0.5, 0.5], ["Se", "32e", 0.2632, 0.2632, 0.2632]], "relaxed_in": "r²SCAN", "starting_structure": "a calculated one from the Alexandria database"}, "ground_state": {"method": "r²SCAN", "program": "our DFT code", "energy_above_hull_meV_per_atom": 0, "magnetic_order": "antiferromagnetic"}, "notes_on_the_results": {"notes": ["The remaining notes are on the crystal's structure and ground state.", "Without a U, the gap in r²SCAN of a compound with moments on an open d shell can be several times too narrow."]}, "run_times": {"this_property": ["Our DFT code, r²SCAN single point with density of states (14 atoms, 5×5×5 k-mesh, 9×9×9 k-mesh for the density of states, spin-polarised): 50 s on 16 vCPUs (AMD EPYC)."]}}